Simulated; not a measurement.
{"formula": "BiZnO3", "space_group": "R3", "property": "point defect", "of": {"defect": "N on O's site", "site": ["O", "9b", 0.0138, 0.3126, 0.8756]}, "method": {"name": "HSE06 supercell at one k-point, with the atoms held where r²SCAN left them after a search in PBEsol, and corrected for its size", "program": "VASP 6.6.1, with our DFT code for the band gap and the permittivities, and pydefect 0.10.1 for the correction"}, "notes": ["Charges from +1 to −1 were calculated, in a supercell of 60 atoms whose images lie 9.7 Å apart. There, at one mean-value k-point, away from Γ, VASP relaxed eleven defect structures with PBEsol, and then, with r²SCAN, the best at each charge that the defect held. A relaxation stops, often at its first step in the second functional, once it is predicted to gain under 4 meV more in the first or 8 meV in the second, and that gain is counted. One that runs out of steps may have up to 50 meV left. The size correction (after Kumagai and Oba) uses a static permittivity of 24 to 29 by axis. Of two sites it is on the one that is lowest at a charge of −1, by 0.42 eV in PBEsol. Its other charges were started only there, and on another site its levels may differ.", "Only the nearest neighbours are listed, so longer bonds may be left out.", "The remaining notes are on the crystal's structure and ground state.", "The gap of an oxide of Zn, Cd, In or tetravalent Sn in r²SCAN is often half the real one."], "caution": "Some of these results are doubtful; see the notes after them.", "structure": {"cell": {"a": 5.568, "c": 14.167}, "sites": [["Bi", "3a", 0, 0, 0], ["Bi", "3a", 0, 0, 0.2759], ["Zn", "3a", 0, 0, 0.4895], ["Zn", "3a", 0, 0, 0.771], ["O", "9b", 0.0138, 0.3126, 0.8756], ["O", "9b", 0.0292, 0.6181, 0.0458]], "relaxed_in": "r²SCAN", "starting_structure": "a calculated one from the Alexandria database"}, "values": {"host_band_gap_eV": 1.47, "stable_charges": null, "transition_levels": [{"charges": "+1/-1", "above_valence_band_eV": null, "below_conduction_band_eV": null}]}, "ground_state": {"method": "r²SCAN", "program": "our DFT code", "energy_above_hull_meV_per_atom": 116, "magnetic_order": "none"}, "notes_on_the_results": {"notes": ["VASP then ran HSE06 on two of the defect's structures and on the perfect cell, with the atoms held. Those are the states that were stable in r²SCAN or might become so, and the hybrid hasn't tested any other charge. The valence-band top is the perfect cell's highest level, moved by r²SCAN's step from its k-point to the true top, and the gap of 1.5 eV is HSE06's by our DFT code. These values leave out spin–orbit coupling, which hardly changes the ground state's gap.", "As the Fermi level rises through the gap, the defect's charge seems to go from +1 to −1. (+1/−1) isn't settled: at a charge of 0, not every starting structure settled in the search for a distortion that traps its hole. Whatever that state's energy, the charges +1 and −1 cross 0.74 eV above the valence-band top and 0.73 eV below the conduction-band bottom, so the acceptor level is at least that deep. The charge of +1 may not be stable at all, since the state at a charge of 0 may lie lower.", "Counting from the valence-band top, the study from r²SCAN's energies, in the same gap, has (+1/−1) unsettled at 0.91 eV.", "At a charge of −1, it has 1 O at 1.29 Å and 1 Zn at 2.03 Å, where O had 2 Bi at 2.11 to 2.45 Å and 2 Zn at 2.13 to 2.26 Å (of which 2 Bi are now 2.56 to 2.70 Å away and 1 Zn is now 2.74 Å away), and lies 0.7 Å off the site, and one O atom has moved 1.1 Å towards the defect's site. At a charge of +1, it has 1 O at 1.26 Å, 1 Zn at 2.13 Å and 1 Bi at 2.46 Å, where O had 2 Bi at 2.11 to 2.45 Å and 2 Zn at 2.13 to 2.26 Å (of which 1 Bi is now 2.51 Å away and 1 Zn is now 2.81 Å away), and lies 0.6 Å off the site, and one O atom has moved 1.2 Å towards the defect's site.", "At a charge of −1, HSE06 leaves a force of 1.7 eV/Å, net of any in the perfect cell, on an atom, so that state might gain up to some tenths of an eV by relaxing.", "Not every starting structure settled in the search for a distortion that traps a hole at a charge of −1, so a lower state at a charge of 0 may have been missed.", "The remaining notes are on the crystal's structure and ground state.", "Another structure of this formula, one from the Materials Project in space group P2_1/c, lies 21 meV per atom below the crystal."], "on_the_method": {"known_error": "Only two deep acceptors' levels were checked, which were 0.06 and 0.13 eV deeper than measured."}}, "run_times": {"this_property": ["Our DFT code, r²SCAN single point (10 atoms, 4×4×4 k-mesh): 6 s on 4 vCPUs (Intel Xeon 6975P-C).", "Our DFT code, HSE06 single point with band energies (10 atoms, 5×5×5 k-mesh, bands at 2 k-points): 54 s on 16 vCPUs (AMD EPYC).", "Our DFT code, r²SCAN single point with band energies (10 atoms, 196 k-points, bands at 4 k-points): 9 s on 4 vCPUs (AMD EPYC).", "Our DFT code, r²SCAN DFPT Γ-point phonons, permittivity and Born charges with their ground state (10 atoms, 6×6×6 k-mesh, further k-points of its own for the field's response): 31 s on 16 vCPUs (AMD EPYC).", "pydefect, finite-size charge corrections, 14 runs: 2 to 3 s each on 4 vCPUs, summing to 32 s.", "Its runs, timed or not, include those on the perfect crystal, and the semilocal search for the defect's structures."]}}